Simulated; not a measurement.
{"what": "Modifying a surface, as before an etch: added F, on bare GaAs(110)", "coverage": "30 F atoms in the cell, which is 22.2 per nm², or 5 for each (1×1) cell of the unreconstructed face", "series": "The coverage changes, through 2, 4, 6, 8, 12, 16, 18, 24 and 30 in the cell.", "method": "Plane-wave PAW DFT in our DFT code, with a smooth cutoff centred on 570 eV, a Γ-centred 3×3 mesh, a dipole correction, and Gaussian smearing of 0.02 eV, extrapolated to zero. Slabs and gases were relaxed in r²SCAN+rVV10. RPBE, rev-vdW-DF2 and HSE06 are single points on the r²SCAN+rVV10 structures and lattice, and of those only rev-vdW-DF2 has dispersion. The cell keeps the untreated lattice, so a modified layer can be strained. Energies have no zero-point, thermal or spin–orbit terms, and none is a barrier. Each slab's energy had a search for lower electronic states, spin-polarised ones included (a lighter one in HSE06). Each gas is the lowest of a few shapes, in each functional's own lowest spin, which needn't be the measured ground state.", "starting_surface": "Ga₃₀As₃₀, over 135.3 Å². The slab was cut from the bulk crystal, with 5 atomic layers and a bare, relaxed back. The lowest 2 are held.", "search": "Basin hopping with short anneals, on the learned potentials PET-MAD-XS and PET-MAD-S (1.6), which have no spin, tried 23,252 structures, with the added atoms on the surface, in its bonds and beneath it. From the lowest, 200 more were tried on another learned potential. In at least one round the lowest there didn't count, as part of its layer had come off or stood too high. The lowest structures on like materials and at a neighbouring coverage (after a further search) were also tried here, first on a learned potential. The surface's own atoms could move, but none was added or lost. A structure didn't count if a molecule had come off, if two like added atoms had bonded, if one lay among the held atoms, or if it stood over 6 Å above the starting top. DFT calculated 19 of them and relaxed 9, with PET-MAD-S choosing the optimiser's steps. The lowest in this cell needn't be the real surface's form, nor one that it can reach.", "known_errors": "This kind's check against measurements passed for structures, and missed for energies and levels. In r²SCAN+rVV10, 25 bond lengths of adatoms on metals, Si and Ge were off by a mean 1.3% (0.03 Å), and the commonest site was right in all 30 layers, though for I on Ni(100) the lowest structure was a rebuilt one, and not the measured overlayer. It overbound H, O, Cl and I on metals by a mean 12% of the bond to the free atom (0.41 eV in 14 cases, against a mark of 8%), and by 28% in the four with a halogen. On those 14, rev-vdW-DF2 erred by 12% and RPBE by 5%. They take the lowest calculated coverage, which can be below the measured one. In r²SCAN+rVV10, eight changes of a work function, ionisation energy or electron affinity were off by a mean 38% (0.51 eV, against a mark of 25%), and 11 of 12 measured signs were right. The largest error was 87% (2.6 eV), for O on diamond, where the search found a rebuilt layer that the real surface needn't have. No binding energy was checked on a semiconductor. Against nine measured enthalpies of reactions among main-group gases, the bare electronic energies were off by a mean 2% (0.16 eV) in r²SCAN+rVV10, 8% in RPBE, 5% in rev-vdW-DF2 and 2% in HSE06. Against four of tungsten's fluorides, which also lack spin–orbit coupling, r²SCAN+rVV10 overbound by a mean 7% (0.9 eV). Removal energies haven't been checked against measurements, and aren't etch rates. They can jump by several eV between coverages, with how well the hole heals. Of about 1,600 whose remaining atoms another calculation also reached, a fifth were over 10% lower with the rest in its lowest known form. RPBE's removal energies can be far below the others'. In one test each on Si, TiN and HfO₂, relaxing the slabs in RPBE at its own volume raised them by 1, 5 and 19% (up to 0.65 eV), which closed under a fifth of that difference. A second search, twice as hard and from another seed, ended over 0.05 eV a cell above or below the first in 3 of 78 plain overlayers, and in 33 of 76 rebuilt layers. Those 33 differed by a median 3% of the mean reaction energy (0.04 eV), and four by over 10%. On the same structures and one k-point, VASP differed from our DFT code by a mean 0.7% in both 173 reaction energies (0.01 eV) and 100 removal energies (0.03 eV). Lower structures can still have been missed. A rebuilt layer's shift of levels depends on the structure that its search ended in, which all the methods share. In 76 such layers a second search moved it by a mean 22% (0.24 eV) in r²SCAN+rVV10, and by up to 2 eV, with a change of sign. It moved 78 plain overlayers' shifts by a mean 4%, and seven of those by 0.05 to 0.5 eV.", "doubts": ["Some of these results are doubtful; see the notes after them."], "lowest_structure_in_r²SCAN+rVV10": "Back bonds broken in the cell: 36. Added atoms that lie beneath a neighbour: 10. Atoms other than H, N, O, S and halogens that lie over 1.2 Å from the starting places that they best match: 6 As (up to 2.3 Å) and 10 Ga (up to 4.5 Å; 8 lifted by over 1.5 Å, and at most 4.3). With so many moved, another matching of the atoms could give far fewer broken and new bonds. New bonds among the surface's own atoms: 18 As–As and 2 Ga–Ga.", "reaction_energies_eV (negative is downhill)": [{"reaction": "1/2 F₂(g) → F(surface)", "mean_from_the_starting_surface": {"r²SCAN+rVV10": -3.43, "RPBE": -2.92, "rev-vdW-DF2": -3.2, "HSE06": -3.22}, "methods_on_its_sign": "they agree", "mean_from_24_to_30_in_the_cell": {"r²SCAN+rVV10": -3.37, "RPBE": -2.73, "rev-vdW-DF2": -3.15, "HSE06": -3.05}}, {"reaction": "F(g) → F(surface)", "mean_from_the_starting_surface": {"r²SCAN+rVV10": -4.29, "RPBE": -3.9, "rev-vdW-DF2": -4.38, "HSE06": -3.99}, "methods_on_its_sign": "they agree"}, {"reaction": "HF(g) → F(surface) + 1/2 H₂(g)", "mean_from_the_starting_surface": {"r²SCAN+rVV10": -0.62, "RPBE": -0.22, "rev-vdW-DF2": -0.49, "HSE06": -0.31}, "methods_on_its_sign": "they agree"}], "taking_off_an_atom": {"about": "The energy to take one atom of the surface into the gas, alone or with ligands from within 5 Å. PET-MAD-S ranked up to 12 unlike atoms that have enough within that reach, mostly with only their own and the nearest others, and DFT relaxed what the easiest of those left behind. That had no further search, so each value is an upper bound on its reaction's energy in this cell. A lone atom was taken from a modified site. Bonds and moves are net changes, since a like atom can drop into the hole. Only these products were tried.", "from_this_surface": [{"leaves_as": "GaF(g)", "its_unpaired_electrons_in_r²SCAN+rVV10": 0, "energy_eV": {"r²SCAN+rVV10": 2.71, "RPBE": 1.28, "rev-vdW-DF2": 2.04, "HSE06": 2.11}, "methods_on_the_sign": "they agree", "bonds_cut": {"Ga–F": 4, "Ga–Ga": 1}, "net_bonds_gained_by_the_rest": {"Ga–F": 2}, "its_ligands": "It had 1 of its 1 ligand already.", "atoms_tried": 12, "largest_move_of_the_rest_Å": 1.77, "doubts": ["Some of these results are doubtful; see the notes after them."], "notes_on_the_results": {"doubts": ["It has little or no gap in r²SCAN+rVV10, and the mesh was chosen for a slab with one."]}}, {"leaves_as": "GaF₃(g)", "its_unpaired_electrons_in_r²SCAN+rVV10": 0, "energy_eV": {"r²SCAN+rVV10": 3.17, "RPBE": 1.53, "rev-vdW-DF2": 2.52, "HSE06": 2.42}, "methods_on_the_sign": "they agree", "bonds_cut": {"Ga–F": 4}, "its_ligands": "It had 3 of its 3 ligands already.", "atoms_tried": 12, "largest_move_of_the_rest_Å": 0.75, "doubts": ["Some of these results are doubtful; see the notes after them."], "notes_on_the_results": {"doubts": ["It has little or no gap in r²SCAN+rVV10, and the mesh was chosen for a slab with one.", "In HSE06 the program warned of: excitonic instability."]}}, {"leaves_as": "AsF₃(g)", "its_unpaired_electrons_in_r²SCAN+rVV10": 0, "energy_eV": {"r²SCAN+rVV10": 2.64, "RPBE": 0.38, "rev-vdW-DF2": 1.83, "HSE06": 1.44}, "methods_on_the_sign": "they agree", "bonds_cut": {"As–As": 3, "Ga–F": 5}, "net_bonds_gained_by_the_rest": {"Ga–Ga": 1}, "its_ligands": "It had none of its 3 ligands, and took 3 from other atoms.", "atoms_tried": 12, "largest_move_of_the_rest_Å": 1.28}], "from_the_starting_surface": [{"leaves_as": "Ga(g)", "its_unpaired_electrons_in_r²SCAN+rVV10": 1, "energy_eV": {"r²SCAN+rVV10": 5.01, "RPBE": 3.89, "rev-vdW-DF2": 4.36, "HSE06": 4.7}, "methods_on_the_sign": "they agree", "bonds_cut": {"As–Ga": 3}, "net_bonds_gained_by_the_rest": {"As–As": 1}, "atoms_tried": 2, "largest_move_of_the_rest_Å": 1.27}]}, "the_modified_layer": {"about": "All in r²SCAN+rVV10, as means over each group. For the surface's own atoms, two numbers are the values before and after the modification. Bonds are judged by distance. A back bond joins two of the starting surface's atoms, other than H and terminal groups, and counts as broken once it's 25% longer or another atom has gone into it. ICOHP (more negative for a stronger covalent bond, and not a bond energy) and the bond order ICOBI come from our DFT code's own, still provisional projection, and compare only between bonds of the same elements. Bader's charges are left out where their basins are in doubt. Löwdin's depend on the projection, and show only trends.", "added_atoms": [{"atoms": "16 F, bonded to 2 Ga", "height_over_those_Å": 0.42, "Bader_charge_e": -0.76, "Löwdin_charge_e": -0.45, "F–Ga": {"length_Å": 1.947, "range_Å": [1.86, 2.31], "ICOHP_eV": -4.41, "ICOBI": 0.39}}, {"atoms": "8 F, bonded to 2 Ga, with at least one of those over 0.6 Å above it", "height_over_those_Å": -0.58, "Bader_charge_e": -0.77, "Löwdin_charge_e": -0.45, "F–Ga": {"length_Å": 1.92, "range_Å": [1.87, 1.99], "ICOHP_eV": -4.42, "ICOBI": 0.38}}, {"atoms": "4 F, bonded to 1 Ga", "height_over_those_Å": 1.48, "Bader_charge_e": -0.7, "Löwdin_charge_e": -0.47, "F–Ga": {"length_Å": 1.724, "ICOHP_eV": -7.47, "ICOBI": 0.75}}, {"atoms": "2 F, bonded to 1 Ga, with at least one of those over 0.6 Å above it", "height_over_those_Å": -0.98, "Bader_charge_e": -0.77, "Löwdin_charge_e": -0.52, "F–Ga": {"length_Å": 1.828, "ICOHP_eV": -5.8, "ICOBI": 0.5}}], "lowest_and_highest_added_atom_over_the_starting_top_Å": [-1.07, 3.6], "mean_distance_to_the_nearest_like_added_atom_Å": {"F": 2.58}, "the_surface's_atoms": [{"atoms": "1 Ga, bonded to 3 F of the added atoms", "rise_Å": 0.75, "Bader_charge_e": [0.68, 1.24], "change_of_Löwdin_charge_e": 0.4, "back_bonds_an_atom": {"before": 3.0, "kept": 1.0, "broken": 2.0, "new": {"Ga": 1.0}}, "kept_back_bonds": {"to": "As", "length_Å": [2.413, 2.531], "ICOHP_eV": [-5.25, -4.75], "ICOBI": [0.842, 0.74]}}, {"atoms": "2 lifted Ga, bonded to 3 F of the added atoms", "rise_Å": 3.92, "Bader_charge_e": [0.73, 1.5], "change_of_Löwdin_charge_e": 0.96, "back_bonds_an_atom": {"before": 4.0, "kept": 0.0, "broken": 4.0, "new": {"Ga": 1.0}}}, {"atoms": "1 lifted Ga, bonded to 4 F of the added atoms", "rise_Å": 2.06, "Bader_charge_e": [0.68, 1.51], "change_of_Löwdin_charge_e": 0.7, "back_bonds_an_atom": {"before": 3.0, "kept": 0.0, "broken": 3.0, "new": {"Ga": 1.0}}}, {"atoms": "3 Ga, bonded to 5 F of the added atoms", "rise_Å": 0.65, "Bader_charge_e": [0.68, 2.01], "change_of_Löwdin_charge_e": 0.91, "back_bonds_an_atom": {"before": 3.0, "kept": 1.0, "broken": 2.0}, "kept_back_bonds": {"to": "As", "length_Å": [2.413, 2.527], "ICOHP_eV": [-5.25, -4.37], "ICOBI": [0.842, 0.611]}}, {"atoms": "4 lifted Ga, bonded to 5 F of the added atoms", "rise_Å": 3.14, "Bader_charge_e": [0.73, 2.06], "change_of_Löwdin_charge_e": 1.2, "back_bonds_an_atom": {"before": 4.0, "kept": 0.5, "broken": 3.5}, "kept_back_bonds": {"to": "As", "length_Å": [2.453, 2.476], "ICOHP_eV": [-4.96, -4.95], "ICOBI": [0.792, 0.703]}}, {"atoms": "1 lifted Ga, bonded to 6 F of the added atoms", "rise_Å": 2.12, "Bader_charge_e": [0.68, 2.22], "change_of_Löwdin_charge_e": 1.14, "back_bonds_an_atom": {"before": 3.0, "kept": 0.0, "broken": 3.0}}], "broken_back_bonds_in_the_cell": 36}, "levels_eV": {"about": "The edges are the highest filled and lowest empty levels on the mesh, from the vacuum over the top face. The whole slab's are often states of its untreated back, so the upper half's take only levels with a third or more of their weight above about the starting slab's middle, and can jump by 1 eV or more as a level crosses that share. They are a thin slab's, which may be surface states, and aren't the bulk's ionisation energy or electron affinity.", "edges": {"r²SCAN+rVV10": {"before": {"whole_slab": [-5.17, -4.08], "upper_half": [-5.17, -4.08]}, "after": "little or no gap, with the Fermi level at -6.39"}, "HSE06": {"before": {"whole_slab": [-5.33, -3.91], "upper_half": [-5.33, -3.91]}, "after": "little or no gap, with the Fermi level at -6.39"}}, "rise_of_the_vacuum_level_over_the_held_atoms'_potential": {"r²SCAN+rVV10": 2.41, "RPBE": 2.35, "rev-vdW-DF2": 2.39, "HSE06": 2.56}}, "other_structures": {"others_that_r²SCAN+rVV10_relaxed_to_within_0.01_to_0.2_eV_a_cell": 2, "some_with_other_sites_or_bonds (which needn't be the next lowest)": [{"r²SCAN+rVV10_energy_above_this_one_eV_a_cell": 0.2, "added_atoms": "13 F bonded to 2 Ga; 10 F bonded to 2 Ga, with at least one of those over 0.6 Å above it; 5 F bonded to 1 Ga; 2 F bonded to 1 Ga, with at least one of those over 0.6 Å above it. Broken bonds of the surface's own: 36. New ones: 20."}]}, "structure": {"about": "Relaxed in r²SCAN+rVV10, in Cartesian Å, and without its 36 deepest atoms.", "cell": [[11.98, 0.0, 0.0], [0.0, 11.295, 0.0], [0.0, 0.0, 28.0]], "added": ["F 4.20 2.45 14.06", "F 7.23 8.01 14.03", "F 11.62 7.79 13.57", "F 0.34 1.64 13.45", "F 6.78 2.07 13.37", "F 9.70 1.64 12.44", "F 2.38 7.40 12.37", "F 0.21 5.45 12.32", "F 7.71 11.18 12.23", "F 4.04 5.45 12.21", "F 4.23 0.38 12.06", "F 7.69 6.10 12.00", "F 8.20 3.54 11.47", "F 0.45 9.12 11.43", "F 3.89 3.06 11.40", "F 7.54 8.70 11.29", "F 3.85 9.18 11.26", "F 6.13 1.95 11.12", "F 11.71 3.04 11.09", "F 9.82 10.15 10.69", "F 10.02 5.17 10.53", "F 1.96 4.75 10.48", "F 5.97 4.86 10.45", "F 2.06 10.96 10.42", "F 0.19 6.82 10.38", "F 5.98 10.63 10.30", "F 8.31 1.02 10.17", "F 3.90 6.67 10.11", "F 7.95 6.65 9.40", "F 4.02 1.11 9.39"], "others": ["Ga 4.95 2.03 12.58", "Ga 6.58 7.58 12.49", "Ga 0.53 7.35 12.17", "Ga 11.52 1.34 11.95", "Ga 7.90 1.74 11.91", "Ga 4.25 7.37 11.85", "Ga 11.94 4.87 10.56", "Ga 0.08 10.73 10.55", "Ga 7.96 10.39 10.52", "Ga 3.95 4.72 10.48", "Ga 7.97 5.12 10.41", "Ga 4.02 10.85 10.35", "As 10.03 8.18 8.43", "As 1.84 2.48 8.40", "As 6.10 2.43 8.35", "As 5.91 8.15 8.34", "As 1.99 8.22 8.34", "As 10.09 2.51 8.33", "As 11.96 9.75 8.21", "As 8.04 3.94 8.17", "As 7.97 9.60 8.17", "As 4.00 3.87 8.16", "As 11.97 4.10 8.15", "As 3.98 9.66 8.12"]}, "notes_on_the_results": {"doubts": ["It has little or no gap in r²SCAN+rVV10, and the mesh was chosen for a slab with one."]}, "run_times": ["r²SCAN+rVV10 relaxation of the starting surface in our DFT code, with other functionals' single points (60 atoms): 781 s on 16 vCPUs (AMD EPYC).", "r²SCAN+rVV10 relaxations of a gas in our DFT code, with other functionals' single points, 8 runs (1 to 4 atoms): 29 to 1,851 s each on 8 vCPUs (AMD EPYC, Intel Xeon).", "relaxations with the treatment undone, on the learned potential PET-MAD-S (1.6): 21 s on 16 vCPUs (AMD EPYC 9755).", "r²SCAN+rVV10 relaxations of the surfaces that products leave behind, in our DFT code, with other functionals' single points (59 atoms): 2,454 s on 16 vCPUs (AMD EPYC).", "HSE06 single points in our DFT code, from r²SCAN+rVV10's states (60 atoms): 89 s on one H200.", "basin hopping on the learned potentials PET-MAD-XS and PET-MAD-S (1.6), 3 runs (90 atoms): 2,827 to 3,469 s each on 16 vCPUs (AMD EPYC, Intel Xeon).", "random changes to structures, with no calculation: 6 s on 4 vCPUs (Intel Xeon).", "relaxations with a learned potential, and not DFT, 3 runs (90 atoms): 2 to 35 s each on one shared H100.", "r²SCAN+rVV10 relaxations of a coverage's candidates in our DFT code, with other functionals' single points (90 atoms): 13,188 s on 16 vCPUs (Intel Xeon).", "r²SCAN+rVV10 relaxations of the surfaces that products leave behind, in our DFT code, with other functionals' single points, 2 runs (86 to 88 atoms): 5,260 to 18,777 s each on 32 vCPUs (AMD EPYC 9755, Intel Xeon).", "HSE06 single points in our DFT code, from r²SCAN+rVV10's states, 2 runs (88 to 90 atoms): 103 to 241 s each on one H100."]}